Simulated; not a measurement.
{"material": "amorphous Si₈₁Al₁₉ oxide", "family": "silicate glasses and oxynitrides", "design": {"base": "Si", "second": "Al", "second_percent": 19, "third": null, "third_percent": 0, "fourth": null, "fourth_percent": 0, "nitrogen": 0}, "nominal_atomic_percent": {"Al": 6.54, "O": 65.58, "Si": 27.88}, "method": "One cell of this glass, which learned potentials quenched from the melt and DFT then relaxed. One cell's values scatter about the glass's. Springs kept the hot anions from pairing. So fast a quench leaves more disorder than a real glass has, and the composition may really crystallise or unmix. VASP then calculated the cells in r²SCAN+rVV10 at one k-point, without spin. A cell counts as relaxed if no force is over 0.15 eV/Å. A learned potential proposes how the ions follow a strain or a field, and directions in which it slides are pinned. That can leave one cell's modulus a fifth too high. The moduli are Voigt's averages, an upper bound. Neighbours are counted within 1.32 times the cation's usual distance to its three nearest anions, and their means are over the cations. The mean bond length averages each kind of bond's median. The formation energy is from the elements' crystals and molecules, whose runs had their own cutoff and k-meshes, with no correction. The electrons' responses are plain r²SCAN's. The spectrum is of independent electrons on a finer mesh, with the empty bands raised by HSE06's shift. Tauc's line is fitted where α is 30,000 to 200,000 per cm, and no gap is given where it ends well below the cells' lowest transitions. The index is at 633 nm, from ε∞ in a finite field, with that spectrum's dispersion.", "check_against_measurements": {"summary": "Against measurements on dense films and bulk glasses of oxides and oxynitrides, this method's mean error, and its root-mean-square error in a change, were: density 1% low and 5% (45 cases); Young's modulus 18% low and 21% (29 cases); index 1% high and 3% (34 cases); dielectric constant κ 3% low and 37% (76 cases); Tauc gap 13% low and 23% (31 cases, and 1 with no value). Over amorphous materials of all sorts, they were 1% high and 2% for 50 bond lengths, and 1% high and 13% for 53 coordination numbers. No formation energy or thermal conductivity was compared.", "properties": {"density": {"bar": "met", "least_change_taken_as_resolved": "12%"}, "Young's modulus": {"bar": "missed, with an error in a change of 21% (23% among films), against a bar of 11% and 64% for predicting no change", "least_change_taken_as_resolved": "26%"}, "refractive index": {"bar": "missed, with an error in a change of 4.1% among films, against a bar of 3.5% and 19% for predicting no change", "least_change_taken_as_resolved": "7%"}, "dielectric constant κ": {"bar": "missed, with an error in a change of 37% (45% among films), against a bar of 15% and 90% for predicting no change", "least_change_taken_as_resolved": "57%"}, "Tauc gap": {"bar": "missed, with an error in a change of 23%, against a bar of 9% and 39% for predicting no change", "least_change_taken_as_resolved": "26%"}, "mean bond length": {"bar": "missed, with an error in a change of 2.7% among films, against a bar of 2% and 22% for predicting no change", "least_change_taken_as_resolved": "4%"}, "mean coordination number": {"bar": "missed, with an error in a change of 13% (15% among films), against a bar of 10% and 69% for predicting no change", "least_change_taken_as_resolved": "17%"}}}, "atoms_in_the_cell": {"Al": 6, "O": 63, "Si": 27}, "density_g_per_cm3": 2.281, "youngs_modulus_gpa": 71.06, "mean_coordination": 4.03, "mean_bond_length_angstrom": 1.644, "formation_energy_ev_per_atom": -2.985, "bulk_modulus_gpa": 44.977, "shear_modulus_gpa": 28.73, "failures": [], "structure_from_the_learned_potential": {"cubic_cell_side_angstrom": 11.229, "positions_angstrom": {"Al": [[3.317, 6.462, 0.969], [0.872, 9.688, 10.981], [1.304, 7.349, 3.677], [11.09, 4.606, 2.697], [1.992, 0.983, 10.971], [3.815, 9.323, 10.453]], "O": [[3.182, 7.591, 10.721], [9.142, 0.352, 10.333], [4.567, 9.492, 1.98], [4.768, 9.396, 6.493], [5.474, 9.41, 10.799], [4.167, 4.857, 6.535], [10.831, 4.519, 4.378], [7.464, 2.429, 0.781], [8.147, 4.524, 11.102], [4.792, 8.146, 4.19], [1.239, 1.288, 6.824], [10.873, 5.288, 6.833], [9.555, 10.465, 1.435], [1.758, 6.918, 8.447], [6.012, 10.552, 4.515], [0.355, 0.159, 0.136], [5.385, 2.262, 2.57], [9.518, 6.739, 0.586], [1.126, 3.674, 2.122], [8.543, 10.143, 3.951], [8.747, 6.958, 6.979], [7.029, 8.401, 5.574], [10.119, 2.056, 5.624], [3.662, 4.142, 2.401], [7.473, 0.818, 2.809], [3.431, 0.027, 7.902], [6.136, 4.207, 8.285], [9.791, 2.801, 10.235], [7.756, 1.139, 5.342], [5.841, 4.51, 3.834], [10.433, 6.805, 8.906], [0.168, 6.468, 2.489], [2.594, 5.031, 0.367], [2.557, 10.418, 10.963], [7.716, 5.935, 4.88], [9.494, 8.225, 2.618], [0.347, 8.513, 0.887], [7.739, 5.608, 2.358], [10.158, 1.107, 8.048], [3.439, 2.526, 7.33], [10.923, 10.716, 5.977], [2.146, 9.566, 6.411], [2.714, 7.52, 2.526], [7.2, 9.361, 1.726], [0.022, 8.296, 6.935], [1.454, 6.275, 4.995], [0.595, 9.085, 9.402], [7.837, 2.207, 8.726], [2.694, 2.233, 0.678], [4.319, 6.126, 8.804], [6.15, 6.479, 6.993], [3.931, 2.953, 4.741], [3.579, 8.796, 8.679], [1.725, 3.92, 5.946], [5.843, 0.33, 0.891], [1.921, 1.532, 9.358], [9.76, 4.289, 1.549], [4.876, 6.892, 1.652], [8.281, 3.452, 3.976], [0.715, 8.839, 4.35], [7.9, 3.456, 6.454], [9.832, 1.853, 1.263], [8.764, 4.775, 8.429]], "Si": [[0.597, 5.019, 5.534], [9.703, 5.905, 7.762], [8.654, 5.458, 1.041], [10.895, 0.991, 6.602], [5.65, 9.123, 5.175], [5.849, 9.954, 1.038], [0.604, 9.365, 5.858], [7.414, 4.84, 3.757], [3.283, 3.568, 6.102], [3.174, 7.182, 9.099], [7.428, 0.056, 4.214], [8.585, 2.547, 5.317], [7.649, 3.666, 8.037], [3.447, 9.789, 7.286], [2.464, 1.367, 7.882], [6.537, 1.534, 1.719], [8.979, 3.085, 0.449], [0.363, 7.827, 8.443], [5.204, 5.363, 7.646], [9.247, 1.605, 9.281], [7.419, 6.924, 6.097], [9.983, 0.461, 0.51], [2.495, 3.698, 1.326], [4.328, 8.028, 2.653], [10.519, 7.545, 1.575], [8.66, 9.583, 2.436], [4.702, 3.453, 3.405]]}}, "structure_relaxed_by_dft": {"cubic_cell_side_angstrom": 11.197, "positions_angstrom": {"Al": [[3.32, 6.425, 0.964], [0.882, 9.664, 10.95], [1.303, 7.315, 3.658], [11.047, 4.59, 2.682], [1.997, 0.972, 10.952], [3.819, 9.291, 10.419]], "O": [[3.175, 7.567, 10.698], [9.115, 0.349, 10.318], [4.544, 9.454, 1.962], [4.756, 9.375, 6.473], [5.48, 9.369, 10.759], [4.143, 4.849, 6.508], [10.79, 4.499, 4.361], [7.443, 2.43, 0.768], [8.107, 4.522, 11.047], [4.794, 8.11, 4.177], [1.236, 1.278, 6.805], [10.836, 5.255, 6.83], [9.533, 10.432, 1.446], [1.748, 6.89, 8.418], [5.984, 10.53, 4.485], [0.365, 0.16, 0.146], [5.367, 2.273, 2.555], [9.477, 6.74, 0.569], [1.109, 3.658, 2.091], [8.528, 10.127, 3.958], [8.724, 6.94, 6.981], [7.027, 8.398, 5.56], [10.091, 2.055, 5.597], [3.634, 4.154, 2.406], [7.46, 0.831, 2.801], [3.409, 0.02, 7.898], [6.107, 4.192, 8.262], [9.776, 2.797, 10.2], [7.719, 1.155, 5.336], [5.811, 4.517, 3.84], [10.406, 6.78, 8.906], [0.169, 6.434, 2.469], [2.591, 5.006, 0.34], [2.564, 10.388, 10.929], [7.72, 5.942, 4.854], [9.476, 8.19, 2.629], [0.362, 8.484, 0.884], [7.691, 5.604, 2.332], [10.12, 1.096, 8.018], [3.43, 2.518, 7.322], [10.884, 10.68, 5.946], [2.134, 9.524, 6.388], [2.715, 7.467, 2.518], [7.179, 9.323, 1.745], [0.01, 8.26, 6.905], [1.448, 6.253, 4.986], [0.601, 9.071, 9.368], [7.804, 2.192, 8.71], [2.72, 2.211, 0.692], [4.313, 6.108, 8.783], [6.126, 6.461, 6.945], [3.917, 2.931, 4.731], [3.566, 8.762, 8.651], [1.709, 3.893, 5.928], [5.831, 0.326, 0.89], [1.896, 1.534, 9.347], [9.717, 4.293, 1.532], [4.882, 6.854, 1.64], [8.247, 3.456, 3.952], [0.716, 8.808, 4.316], [7.88, 3.466, 6.437], [9.809, 1.861, 1.269], [8.738, 4.751, 8.426]], "Si": [[0.585, 4.997, 5.525], [9.674, 5.882, 7.762], [8.609, 5.46, 1.018], [10.861, 0.984, 6.574], [5.639, 9.102, 5.159], [5.839, 9.916, 1.035], [0.595, 9.328, 5.829], [7.383, 4.846, 3.742], [3.268, 3.551, 6.089], [3.16, 7.154, 9.078], [7.404, 0.07, 4.206], [8.559, 2.557, 5.297], [7.62, 3.653, 8.023], [3.432, 9.757, 7.266], [2.45, 1.363, 7.875], [6.519, 1.538, 1.709], [8.955, 3.088, 0.442], [0.357, 7.806, 8.418], [5.186, 5.353, 7.616], [9.22, 1.594, 9.256], [7.411, 6.92, 6.08], [9.963, 0.463, 0.525], [2.49, 3.683, 1.312], [4.326, 7.988, 2.642], [10.489, 7.523, 1.566], [8.642, 9.55, 2.45], [4.681, 3.454, 3.4]]}}, "run_times": ["melt and quench on the learned potential PET-MAD-S 1.6, 2 runs (96 to 99 atoms): 3,146 to 7,463 s each on 4 vCPUs (AMD EPYC, Intel Xeon).", "r²SCAN+rVV10 relaxation in VASP, 6 runs (96 to 104 atoms): 223 to 570 s each on 16 vCPUs (AMD EPYC, Intel Xeon).", "r²SCAN response to a field in VASP, 4 runs (96 to 104 atoms): 794 to 1,587 s each on 16 vCPUs (AMD EPYC, Intel Xeon).", "r²SCAN+rVV10 force constants in VASP, 4 runs (96 to 104 atoms): 397 to 493 s each on 16 vCPUs (AMD EPYC, Intel Xeon).", "r²SCAN+rVV10 elastic constants in VASP, 6 runs (96 to 104 atoms): 778 to 1,236 s each on 16 vCPUs (AMD EPYC, Intel Xeon).", "HSE06 levels in VASP, 4 runs (96 to 104 atoms): 113 to 127 s each on 16 vCPUs (AMD EPYC, Intel Xeon).", "r²SCAN optical spectrum in VASP, 4 runs (96 to 104 atoms): 377 to 621 s each on 16 vCPUs (AMD EPYC, Intel Xeon).", "r²SCAN response to a field in VASP (again, by damped steps, as the Born charges had missed their sum rule), 3 runs (96 to 104 atoms): 963 to 1,888 s each on 16 vCPUs (AMD EPYC, Intel Xeon).", "melt and quench on the learned potential PET-MAD-S 1.6 (with VASP's single points, to correct its pressure), 4 runs (96 to 104 atoms): 5,120 to 9,640 s each on 4 vCPUs (AMD EPYC)."]}